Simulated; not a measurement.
{"formula": "Sc2SeS", "space_group": "R3m", "property": "surface energy and work function", "of": {"face": "(0 0 0 1)", "terminations": ["Sc, with S at 1.48 Å beneath it as cut", "Se, with Sc at 1.76 Å beneath it as cut"]}, "method": {"name": "r²SCAN on a slab", "program": "dft", "known_error": "In our r²SCAN tests, work functions were 0.2 eV too low on average and up to 0.7 (37 faces of 16 crystals), and five elements' mean surface energies within 21% of measurement; compounds' are untested."}, "notes": ["The surface stress is rough: in our test on one face of a metal, it went from 0.8 to 1.9 N/m with the mesh and the thickness.", "The cut breaks 25.5 Sc–Se (2.81 Å) and 8.5 Sc–Sc (3.59 Å) bonds per nm², for the two new faces together.", "The slab's two sides differ, so its energy and stress are their means, and any pair of numbers is in the order of the terminations.", "The slab is bare and stoichiometric. A learned potential (PET-OMat) chose its cut and starting positions, from which r²SCAN relaxed it, with its middle held. A reconstruction may have been missed, and no other thickness was tried."], "caution": "The crystal's structure or ground state is in some doubt; see the notes after the results.", "structure": {"cell": {"a": 3.685, "c": 19.399}, "sites": [["Sc", "3a", 0, 0, 0], ["Sc", "3a", 0, 0, 0.1853], ["Se", "3a", 0, 0, 0.4241], ["S", "3a", 0, 0, 0.5951]], "relaxed_in": "r²SCAN", "starting_structure": "a calculated one from the Alexandria database", "slab": {"atoms": 8, "thickness_A": 12.9, "surface_cell": {"a": 3.69, "b": 3.68, "gamma": 120.0}}}, "values": {"mean_surface_energy_J_per_m2": 1.48, "work_function_eV": [4.03, 5.8], "mean_tensile_surface_stress_averaged_over_directions_N_per_m": 0.2, "outer_atoms_move_out_from_slab_middle_A": [{"Sc": -0.06}, {"Se": 0.0}]}, "ground_state": {"method": "r²SCAN", "program": "dft", "energy_above_hull_meV_per_atom": 39, "magnetic_order": "none"}, "notes_on_the_results": {"notes": ["Another cut of this face gives 1.25 J/m², as the mean of its two sides.", "The remaining notes are on the crystal's structure and ground state.", "The crystal lies 39 meV per atom above another structure of this formula, one built by analogy with a form of Sc₂CSe, in space group P6_3/mmc."]}, "run_times": {"this_property": ["The learned potential PET-OMat, first guess at the structure, which DFT may not use (4 atoms): 7 s on 4 vCPUs (Intel Xeon).", "The learned potential PET-OMat, screening and relaxations of candidate slabs, 4 runs (at most 112 atoms): from 27 s (1 face) to 56 s (12 faces) on 16 vCPUs, summing to 2.6 min.", "r²SCAN relaxation in a fixed cell, 4 runs (60 k-points, cell with vacuum): from 25 s (16 atoms, 5 steps) to 69 s (20 atoms, 5 steps) on 16 vCPUs (AMD EPYC), summing to 3.3 min.", "r²SCAN relaxation in a fixed cell (8 atoms, 100 k-points, cell with vacuum, 5 steps): 16 s on 4 vCPUs (AMD EPYC).", "r²SCAN single point, 5 runs: from 26 s (16 atoms, 135 k-points, cell with vacuum) to 70 s (20 atoms, 120 k-points, cell with vacuum) on 16 vCPUs (AMD EPYC), summing to 3.8 min.", "r²SCAN single point, 4 runs: from 28 s (8 atoms, 225 k-points, cell with vacuum) to 93 s (4 atoms, 2,520 k-points) on 4 vCPUs, summing to 3.8 min.", "Together these used 2.9 vCPU-hours.", "These runs were for 5 cuts of its faces together."]}}